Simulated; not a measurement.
{"property": "XPS core-level shifts at a defect", "host": "bulk 2H-WSe₂", "formula": "WSe2", "space_group": "P6_3/mmc", "defect": "Cl on a site of Se next to a vacancy of Se", "symbol": "Cl_Se–v_Se(+1)", "charge": 1, "series": ["Core-level shifts of Cl in bulk 2H-WSe₂", "Core-level shifts of the host's atoms around a guest on a site of Se next to a vacancy of Se in bulk 2H-WSe₂"], "method": "Every value is calculated by DFT, and not measured, in the plane-wave PAW program VASP 6.6.1. The cell has 120 sites, on the measured lattice (Schutte et al., Journal of Solid State Chemistry, 1987, doi:10.1016/0022-4596(87)90057-0), with one mean-value k-point, a cutoff of 320 eV and the PAW files Cl_GW, Se_GW and W_sv. The start is the lowest state of this charge in an earlier search of many sites, shapes and spins, in r²SCAN and HSE06. Its relaxation is in the meta-GGA r²SCAN, as a closed shell. That state's bonds, charges and core levels are used to choose at most three atoms, within 5.5 Å of the defect. On that structure, r²SCAN, the screened hybrid HSE06 and the GGA PBEsol give each one's binding energy as the difference of two total energies (ΔSCF), without and with a whole core hole. Its electron leaves the cell, the valence electrons relax, and the atoms and the other core electrons are held. The hole has no spin, and there is no spin–orbit coupling. Such an energy holds a constant of the PAW file, so only its shift is given, from a reference in the same supercell. Our own code aligns each cell with the perfect one by its far atoms' core levels, and takes out the potential of a charged defect's images, as Kumagai and Oba's point charges (Phys. Rev. B 89, 195205) in the crystal's calculated static permittivity. Bader charges are from critic2, with the smooth valence density summed in the whole density's basins, so they can differ from all-electron ones. The warm-ups start from neutral atoms' density, which in a charged cell draws a harmless warning from VASP's mixer (BRMIX).", "definitions": "A positive shift is to a higher binding energy. It's that between two peaks of one sample, with one Fermi level, in the limit of few defects. A defect that moves the Fermi level also moves all the peaks together, which isn't counted. A charged defect's own potential is counted, with no screening by free carriers or by a nearby defect of the other sign. The initial-state part is from the Kohn–Sham core level in the ground state, and the screening part is the rest, which is negative where the electrons screen the hole better than at the reference. The final state is the one that an SCF with a closed shell reached, and there are no satellites, widths or intensities. Few atoms lie beside a dilute defect, so a shift doesn't show that its peak could be seen. A small v is a vacancy.", "lab_check": "This method missed its lab check, whose mark was a mean miss of 25%. On 36 shifts of a host's atom with one or two known bonds changed, r²SCAN's mean miss was 0.63 eV, or 56% of the measured shifts' mean size (59% in HSE06 and 52% in PBEsol). Of the 34 that were measured at 0.3 eV or more, it gave 33 the right sign and 1 almost no shift, but it gave the smaller shift of Si–H in silicon the wrong sign. All are lines of O, C, Si, Ge or As, so no metal's line was checked, and none was measured at a lone defect in a bulk crystal. They are of the same bond at a surface, at an interface or in a film, where its strain, screening and charge differ. Our shift was too large in 13 of the 14 where our defect was charged (mostly O–H), and too small in 15 of the 22 where it was neutral. On 6 shifts between two forms of a guest, mostly in heavily doped or implanted samples, r²SCAN's mean miss was 2.55 eV (89%), with every sign right. Most of that miss is from two shifts in SiO₂ between forms of opposite charge, which it made about 2.5 times too large.", "known_error": "In our tests in r²SCAN, a cell about twice as large moved 35 shifts at 16 charged defects by a mean 0.02 eV (1.5% of their mean size) and at most 0.08, and 12 shifts at 6 neutral ones by a mean 0.04 eV (6%) and at most 0.15, at a deep defect in silicon. A cutoff of 600 eV with harder PAW files for the light elements moved 20 shifts by a mean 0.01 eV (0.7%). Like atoms' core levels in the perfect cells differ by up to 0.04 eV, and mostly by under 0.01, so a shift of under 0.1 eV means little. Searching 61 defects again, with three times the random moves, found a lower state at 7 of their 183 stable charges (4%).", "lines": [{"line": "Cl 2p", "atom": "Cl1", "which": "the defect's own Cl", "neighbours_in_r²SCAN": "3 W at 2.43 Å", "Bader_charge_in_r²SCAN_e": -0.55, "against": "the line of Cl_Se(+1) in the same crystal", "shift_eV": {"r²SCAN": 0.0, "HSE06": 0.01, "PBEsol": 0.02}, "agreement_between_methods": "The three methods agree that it's within 0.1 eV of zero. They span 0.02 eV.", "parts_in_r²SCAN_eV": {"initial_state": 0.01, "screening": -0.01}, "alignment_and_images_included_in_r²SCAN_eV": -0.07, "reference_sites_in_r²SCAN": [{"neighbours": "3 W at 2.47 Å", "Bader_charge_e": -0.56}], "shift_in_r²SCAN_in_a_cell_of_240_sites_eV": -0.01}, {"line": "W 4f", "atom": "W4", "which": "the W whose bonds the defect changes most, or one of several such, which is on or near a site of its own, 2.4 Å from the nearest part of the defect", "neighbours_in_r²SCAN": "1 Cl at 2.43 Å and 4 Se at 2.52 to 2.53 Å", "Bader_charge_in_r²SCAN_e": 0.94, "against": "the line of W in the perfect crystal", "shift_eV": {"r²SCAN": 0.66, "HSE06": 0.7, "PBEsol": 0.62}, "agreement_between_methods": "The three methods agree on the sign. They span 0.08 eV, or 12% of their mean size.", "parts_in_r²SCAN_eV": {"initial_state": 0.72, "screening": -0.06}, "alignment_and_images_included_in_r²SCAN_eV": 0.17, "reference_sites_in_r²SCAN": [{"neighbours": "6 Se at 2.52 Å", "Bader_charge_e": 1.08}], "shift_in_r²SCAN_in_a_cell_of_240_sites_eV": 0.61}, {"line": "Se 3d", "atom": "Se12", "which": "of the Se at and around the defect, the one with the largest initial-state shift, which is on or near a site of its own, 3.2 Å from the nearest part of the defect", "neighbours_in_r²SCAN": "3 W at 2.52 to 2.53 Å and 1 Cl at 3.25 Å", "Bader_charge_in_r²SCAN_e": -0.51, "against": "the line of Se in the perfect crystal", "shift_eV": {"r²SCAN": 0.48, "HSE06": 0.5, "PBEsol": 0.46}, "agreement_between_methods": "The three methods agree on the sign. They span 0.04 eV, or 8% of their mean size.", "parts_in_r²SCAN_eV": {"initial_state": 0.5, "screening": -0.02}, "alignment_and_images_included_in_r²SCAN_eV": 0.16, "reference_sites_in_r²SCAN": [{"neighbours": "3 W at 2.52 Å", "Bader_charge_e": -0.54}], "shift_in_r²SCAN_in_a_cell_of_240_sites_eV": 0.44}], "structure_in_r²SCAN": {"shape": "One Cl lies on a 3-fold site of Se, with 3 W at 2.43 Å. A 3-fold site of Se is empty, 3.40 Å from the Cl.", "largest_force_eV_per_Å": 0.02, "triplet_above_the_closed_shell_at_this_structure_and_k_point_eV": 0.87, "nearest_and_most_shifted_atoms": {"columns": "atom, x, y and z (Å from the defect's middle), Bader charge (e), and initial-state shift (eV; Cl 2p, Se 3d and W 4f) from its own site in the perfect crystal, or for one of the defect's own atoms from its reference", "rows": ["Cl1 0.004 0.001 -1.700 -0.55 +0.01", "W2 -1.515 -0.877 -0.019 +0.95 +0.71", "W3 0.001 1.756 -0.018 +0.95 +0.72", "W4 1.522 -0.880 -0.017 +0.94 +0.72", "Se5 -3.166 -0.010 1.679 -0.53 +0.45", "Se6 -1.590 -2.741 1.678 -0.53 +0.45", "Se7 1.575 2.748 1.683 -0.53 +0.46", "Se8 -1.576 2.755 1.680 -0.53 +0.45", "Se9 3.172 -0.012 1.682 -0.53 +0.46", "Se10 1.601 -2.746 1.680 -0.53 +0.45", "Se11 1.608 2.825 -1.643 -0.51 +0.50", "Se12 3.253 -0.023 -1.642 -0.51 +0.50", "Se13 -1.640 -2.803 -1.645 -0.51 +0.50", "Se14 -3.247 -0.022 -1.645 -0.51 +0.50", "Se15 1.651 -2.806 -1.644 -0.51 +0.50", "Se16 -1.605 2.830 -1.644 -0.51 +0.50"]}, "references": {"Cl_Se(+1)": "One Cl lies on a 3-fold site of Se, with 3 W at 2.47 Å."}, "primitive_cell_Å": ["3.2820 0.0000 0.0000", "-1.6410 2.8423 0.0000", "0.0000 0.0000 12.9600"], "supercell_matrix": [[0, -4, 0], [1, 0, 1], [-5, -3, 0]], "nearest_image_Å": 13.1}, "run_times": ["r²SCAN relaxation in VASP, with core levels and a triplet's single point, 2 runs (119 to 120 atoms): 634 to 706 s each on 16 vCPUs (AMD EPYC, Intel Xeon).", "r²SCAN relaxation of the perfect cell in VASP, with core levels (120 atoms): 341 s on 16 vCPUs (AMD EPYC).", "r²SCAN single point in VASP, and its Bader charges in critic2, 3 runs (119 to 120 atoms): 173 to 190 s each on 16 vCPUs (AMD EPYC, Intel Xeon).", "r²SCAN single points without a core hole and with each, in VASP, from a semilocal warm-up, 4 runs (119 to 120 atoms): 311 to 1,098 s each on 16 vCPUs (AMD EPYC).", "HSE06 single point without a core hole, in VASP, from a semilocal warm-up, 3 runs (119 to 120 atoms): 880 to 1,450 s each on 16 vCPUs (AMD EPYC, Intel Xeon).", "HSE06 single point with a core hole, in VASP, from a semilocal warm-up, 6 runs (119 to 120 atoms): 708 to 1,263 s each on 16 vCPUs (AMD EPYC).", "PBEsol single points without a core hole and with each, in VASP, from a semilocal warm-up, 4 runs (119 to 120 atoms): 219 to 283 s each on 16 vCPUs (AMD EPYC, Intel Xeon).", "PBEsol single point without a core hole, in VASP, from a semilocal warm-up (120 atoms): 109 s on 16 vCPUs (AMD EPYC).", "r²SCAN relaxation in VASP, with core levels and a triplet's single point, 2 runs (239 to 240 atoms): 1,280 to 1,611 s each on 32 vCPUs (AMD EPYC, Intel Xeon).", "r²SCAN relaxation of the perfect cell in VASP, with core levels (240 atoms): 591 s on 32 vCPUs (AMD EPYC).", "r²SCAN single points without a core hole and with each, in VASP, from a semilocal warm-up, 4 runs (239 to 240 atoms): 982 to 3,242 s each on 32 vCPUs (AMD EPYC, Intel Xeon)."]}